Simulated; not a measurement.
{"formula": "CaSe", "space_group": "Fm-3m", "property": "point defect", "of": {"defect": "As on Se's site"}, "method": {"name": "r²SCAN+rVV10 supercell at one k-point, searched from several starting structures in PBEsol, corrected for its size, and set against HSE06's band edges", "program": "VASP 6.6.1, with our DFT code for the band edges and the permittivity, and pydefect 0.10.1 for the correction", "known_error": "Twenty-four acceptors' levels were 0.26 eV from measured ones on average, and mostly too deep; formation energies were 0.5 eV off for Schottky and Frenkel pairs, nearly all in halides, and a like calculation of neutral oxygen vacancies was 0.8 eV off."}, "notes": ["Charges from +3 to −1 were calculated, in a supercell of 54 atoms whose images lie 12.5 Å apart. There, at one mean-value k-point, away from Γ, VASP relaxed 18 defect structures with PBEsol, and then, with r²SCAN+rVV10, the best at each charge that the defect held. A relaxation stops, often at its first step in the second functional, once it is predicted to gain under 4 meV more in the first or 8 meV in the second, and that gain is counted. One that runs out of steps may have up to 50 meV left. The size correction (after Kumagai and Oba) uses a static permittivity of 10.8.", "Each charge's spin was chosen at a k-point that splits degenerate levels, and in PBEsol unless another came close there, so a higher one may be the true one. Only the nearest neighbours are listed, so longer bonds may be left out. HSE06 often makes so wide a gap too narrow, by a few tenths of an eV or, in the widest, by over 2 eV, so levels may lie further from one edge or both than is given, and one just inside the true gap may be missed. The edges' error also passes into the formation energies of charged states, and of those with a shallow or localised carrier.", "The remaining notes are on the crystal's structure and ground state.", "The gap in r²SCAN+rVV10 is typically 20 to 30% too narrow, by our tests."], "values": {"host_band_gap_eV": 2.97, "stable_charges": [1, 0, -1], "transition_levels": [{"charges": "+1/0", "above_valence_band_eV": 0.33, "below_conduction_band_eV": 2.64}, {"charges": "0/-1", "above_valence_band_eV": 1.03, "below_conduction_band_eV": 1.93}], "formation_energy_with_fermi_level_at_valence_band_top_eV": {"+3": 1.3, "+2": 1.14, "+1": 0.72, "0": 1.05, "-1": 2.09}, "formation_energy_with_fermi_level_in_mid_gap_eV": 0.6, "growth_for_these_energies": {"favours_the_defect": "most", "chemical_potentials_from_elements_at_0_K_eV": {"As": -0.09, "Se": -2.18}, "in_equilibrium_with": ["solid CaAs from the Materials Project"]}, "unpaired_electrons": {"+1": 2, "0": 1, "-1": 0}, "capture_of_a_carrier": {"charge_before": 0, "captures": "electron", "zero_phonon_line_eV": 1.93, "relaxation_energy_eV": 0.44, "mean_phonon_energy_meV": 28, "huang_rhys_factor": 15.8, "classical_barrier_to_nonradiative_capture_eV": 1.27, "emission_peak_if_radiative_eV": 1.49, "emission_width_at_300_K_eV": 0.37}}, "structure": {"cell": {"a": 5.908}, "sites": [["Ca", "4a", 0, 0, 0], ["Se", "4b", 0.5, 0.5, 0.5]], "relaxed_in": "r²SCAN+rVV10", "starting_structure": "a measured one from the Crystallography Open Database"}, "ground_state": {"method": "r²SCAN+rVV10", "program": "our DFT code", "energy_above_hull_meV_per_atom": 0, "magnetic_order": "none"}, "notes_on_the_results": {"notes": ["Aligned by the mean electrostatic potential, HSE06's valence-band top lies 0.29 eV below r²SCAN+rVV10's, and its conduction-band bottom 0.22 eV above r²SCAN+rVV10's, whose gap is 2.45 eV with the supercell's settings. Unless it is said below, a deep level stays put while those edges move, so its depth changes by that edge's shift.", "At a charge of −1, it has 6 Ca at 2.88 Å, where Se had 6 Ca at 2.95 Å. At a charge of 0, with one unpaired electron and 63% of the atoms' spin on one As, it has 6 Ca at 2.97 Å, where Se had 6 Ca at 2.95 Å. At a charge of +1, with two unpaired electrons and 59% of the atoms' spin on one As, it has 6 Ca at 3.06 to 3.09 Å, where Se had 6 Ca at 2.95 Å.", "At a charge of +3 it or the atoms near it can rearrange, but the best such structure that was found misses being stable by 0.58 eV where it comes nearest: it has 2 Se at 2.47 Å and 3 Ca at 2.68 to 3.01 Å, where Se had 6 Ca at 2.95 Å (of which 3 Ca are now 4.05 to 4.56 Å away), and lies 1.7 Å off the site, and one Ca atom has moved 0.8 Å away from the defect's site.", "At a charge of 0 the defect can capture an electron from the conduction-band bottom, which frees 1.93 eV. The atoms then move, by 2.0 amu^½ Å in mass-weighted distance, and give 0.44 eV to phonons, so the emission peaks at 1.49 eV. Of that relaxation, 0.18 eV is the correction for the cell's size, mostly for the ions' polarisation beyond it. The motion and its forces are only those within the cell. By the forces that set off that motion, the phonons' mean energy is 28 meV, and so the Huang–Rhys factor is 16. That makes the band 0.26 eV wide at half its height in the cold, and 0.37 eV at 300 K. The two states' parabolas cross 1.3 eV up, which is the classical barrier to capture without light. Any error in HSE06's gap passes into these energies. Stiff modes rule the phonons' mean energy, so the Huang–Rhys factor is a lower bound. In our tests in GaN, this method's emission peaks were 0.15 to 0.9 eV too low.", "With the Fermi level less than 0.88 eV below the conduction-band bottom its energy is below zero, so it would form until it had pushed the Fermi level back."]}, "run_times": {"this_property": ["Our DFT code, r²SCAN single point, 2 runs (2 atoms): 4 s (6×6×6 k-mesh) and 4 s (9×9×9 k-mesh) on 4 vCPUs (AMD EPYC).", "Our DFT code, r²SCAN single point with band energies, 2 runs (2 atoms, 6×6×6 k-mesh): 4 s (bands at 46 k-points) and 4 s (bands at 6 k-points) on 4 vCPUs (AMD EPYC).", "Our DFT code, HSE06 single point (2 atoms, 6×6×6 k-mesh): 4 s on 16 vCPUs (AMD EPYC).", "Our DFT code, r²SCAN single point with band energies (2 atoms, 7×7×7 k-mesh, bands at 4 k-points): 4 s on 4 vCPUs (AMD EPYC).", "Our DFT code, r²SCAN DFPT Γ-point phonons, permittivity and Born charges with their ground state (2 atoms, 6×6×6 k-mesh, further k-points of its own for the field's response): 11 s on 4 vCPUs (AMD EPYC).", "pydefect, finite-size charge corrections, 22 runs: 2 to 3 s each on 4 vCPUs, summing to 54 s.", "Its runs, timed or not, include those on the perfect crystal, and any on an element, but not those behind its hull of competing phases."]}}